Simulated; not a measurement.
{"material": "AlN with Hf on 8.33% of the cation sites and C on 8.33% of the anion sites, stress-free", "wanted": "its permittivity, stiffness and piezoelectric constants", "series": ["AlN with 4 X on cation sites and 4 C on anion sites, in a cell of 48 formula units, stress-free: the element X changes", "AlN with n Hf on cation sites and n C on anion sites, in a cell of 48 formula units, stress-free: the number n changes", "Wurtzites with 4 Hf on cation sites and 4 C on anion sites, in a cell of 48 formula units, stress-free: the host changes"], "method": "Plane-wave PAW DFT in our DFT code, at 0 K, in a neutral periodic cell of 48 formula units, Al44Hf4C4N44, with a smooth cutoff centred at 570 eV (510 in HSE06). Structures were searched with the learned potential PET-MAD, and relaxed on the forces of r²SCAN+rVV10. The cations are in one fixed quasi-random arrangement. Vacancies and guest anions are on the lowest sites that a search of the stress-free phase found. The cell's a and c are relaxed, and it keeps its hexagonal shape. Values in r²SCAN, PBEsol, LDA and HSE06 are each relaxed again in that functional, on its own lattice. Gaps are between the last filled and the first empty level on four k-points that include Γ, after a search for lower electronic states. Optical permittivities and Born charges are by perturbation theory, on k-points that our DFT code refines. The ions' harmonic response, the stiffness and the Berry phases are by finite differences on the k-point (¼, ¼, ¼), and in HSE06 on those four points.", "definitions": "Permittivities are relative and at fixed strain, stiffnesses are at fixed field, and piezoelectric constants are the proper ones. All are those of one domain, with no part from moving walls, hopping defects or a change of phase. Axis 3 is c, from a cation to the anion that it bonds along c, and the tensors are averaged about it. d33f = e33/C33 and e31f = e31 − e33·C13/C33 are a clamped film's, kt² = e33²/(e33² + ε₀·ε33·C33), and the sound speed is the longitudinal one at open circuit. The effective polar frequency is that at which one vibration with all the Born charges' strength would give the ions' part of the permittivity. The shifts are means along axis 3, for a field or a strain along it, and linearity is tested only there. Coordinations are Hoppe's effective ones.", "known_errors": ["Mean errors of r²SCAN+rVV10 against measurements at room temperature, with marks that were set beforehand: undoped wurtzites' stiffness, 5% on 15 values (mark 10%); undoped wurtzites' piezoelectric constants, 17% on 6 values (mark 20%); undoped wurtzites' static permittivity, 8% on 5 values (mark 15%); AlScN's stiffness, 5% on 14 values (mark 10%) and 8% on 6 changes with doping (mark 50%); AlScN's piezoelectric constants e, 10% on 11 values (mark 20%) and 22% on 2 changes with doping (mark 50%); AlScN's piezoelectric constants d, 13% on 7 values (mark 30%); d33 in wurtzite alloys other than AlScN, 57% on 4 values (mark 30%), which misses; their gain in d33, 37% on 6 changes with doping (mark 50%); AlN alloys' coupling, 36% on 7 values (mark 30%) and 65% on 2 changes with doping (mark 50%), which misses; AlN alloys' sound speed, 6% on 5 values (mark 7%) and 20% on 3 changes with doping (mark 50%); AlN alloys' static permittivity, 19% on 8 values (mark 20%); wurtzites' optical permittivity, 12% on 11 values (mark 10%) and 37% on 5 changes with doping (mark 50%), which misses.", "For AlN and its alloys alone, the sizes were off by these amounts: static permittivity −35 to +15% (9 values); constants e −13 to +24% (14 values); constants d −22 to +28% (9 values); coupling −4 to +94% (7 values); stiffness −16 to +14% (19 values); optical permittivity −6 to −3% (3 values).", "Most alloys' measured values are films' or resonators', and laboratories differ by up to about half, so that error may not all be the method's. Strained films, GaN's piezoelectric constants and hosts other than AlN, GaN and ZnO weren't checked against measurements.", "Against denser k-meshes, in three alloys, the semilocal permittivities, stiffnesses and e33 moved by 0.2% at most, and the shears' e by under 2%.", "In 8 polar cells VASP, along our DFT code's patterns of shifts, differed on average by 12.6% in the ions' part of ε33, 1.2% in e33 and 0.3% in C33.", "In 12 nitride alloys, the standard deviation between two or three quasi-random arrangements was 0 to 8% in e33, 1 to 12% in d33f and 0 to 5% in ε33."], "phases": {"wurtzite": {"static_permittivity_33": {"r²SCAN+rVV10": 13.18, "r²SCAN": 13.31, "PBEsol": 14.23, "LDA": 13.85, "HSE06": 13.07}, "static_permittivity_11": {"r²SCAN+rVV10": 8.61, "r²SCAN": 8.63, "PBEsol": 9.18, "LDA": 8.99, "HSE06": 8.55}, "optical_permittivity_33": {"r²SCAN+rVV10": 5.02, "r²SCAN": 5.0, "PBEsol": 5.5, "LDA": 5.41, "HSE06": 4.88}, "optical_permittivity_11": {"r²SCAN+rVV10": 4.67, "r²SCAN": 4.66, "PBEsol": 5.09, "LDA": 5.0, "HSE06": 4.57}, "e33_C_per_m2": {"r²SCAN+rVV10": 2.17, "r²SCAN": 2.14, "PBEsol": 2.26, "LDA": 2.3, "HSE06": 2.14}, "e31_C_per_m2": {"r²SCAN+rVV10": -0.71, "r²SCAN": -0.69, "PBEsol": -0.74, "LDA": -0.77, "HSE06": -0.69}, "e15_C_per_m2": {"r²SCAN+rVV10": -0.24, "r²SCAN": -0.23, "PBEsol": -0.27, "LDA": -0.28, "HSE06": -0.24}, "d33_pm_per_V": {"r²SCAN+rVV10": 8.3, "r²SCAN": 8.2, "PBEsol": 9.7, "LDA": 9.5, "HSE06": 8.3}, "d31_pm_per_V": {"r²SCAN+rVV10": -3.1, "r²SCAN": -3.0, "PBEsol": -3.6, "LDA": -3.5, "HSE06": -3.0}, "d15_pm_per_V": {"r²SCAN+rVV10": -2.0, "r²SCAN": -1.8, "PBEsol": -2.4, "LDA": -2.4, "HSE06": -2.0}, "d33f_pm_per_V": {"r²SCAN+rVV10": 6.36, "r²SCAN": 6.32, "PBEsol": 7.21, "LDA": 7.0, "HSE06": 6.31}, "e31f_C_per_m2": {"r²SCAN+rVV10": -1.41, "r²SCAN": -1.37, "PBEsol": -1.52, "LDA": -1.57, "HSE06": -1.39}, "thickness_coupling_kt2_percent": {"r²SCAN+rVV10": 10.6, "r²SCAN": 10.3, "PBEsol": 11.4, "LDA": 11.6, "HSE06": 10.4}, "C33_GPa": {"r²SCAN+rVV10": 340, "r²SCAN": 339, "PBEsol": 313, "LDA": 329, "HSE06": 339}, "C11_GPa": {"r²SCAN+rVV10": 378, "r²SCAN": 377, "PBEsol": 351, "LDA": 368, "HSE06": 377}, "C12_GPa": {"r²SCAN+rVV10": 153, "r²SCAN": 150, "PBEsol": 149, "LDA": 157, "HSE06": 153}, "C13_GPa": {"r²SCAN+rVV10": 110, "r²SCAN": 108, "PBEsol": 109, "LDA": 115, "HSE06": 111}, "C44_GPa": {"r²SCAN+rVV10": 123, "r²SCAN": 124, "PBEsol": 113, "LDA": 117, "HSE06": 124}, "sound_speed_along_c_km_per_s": {"r²SCAN+rVV10": 9.62, "r²SCAN": 9.6, "PBEsol": 9.29, "LDA": 9.42, "HSE06": 9.59}, "gap_eV": {"r²SCAN+rVV10": 3.3, "r²SCAN": 3.33, "PBEsol": 2.82, "LDA": 2.8, "HSE06": 3.99}, "lattice_constants_A": {"r²SCAN+rVV10": [3.174, 4.944], "r²SCAN": [3.177, 4.952], "PBEsol": [3.182, 4.945], "LDA": [3.158, 4.905], "HSE06": [3.176, 4.939]}, "what_explains_them_in_r²SCAN+rVV10": {"c_over_a": 1.558, "mean_u": 0.3915, "least_and_most_buckling_of_a_column_A": [0.35, 0.59], "volume_per_cation_site_A3": 21.56, "density_g_per_cm3": 4.116, "by_element": {"Al": {"coordination": 4.0, "bond_A": 1.904, "bader_charge_e": 2.49, "born_charge_11_33_e": [2.57, 2.69], "shift_against_N_pm_per_MV_per_cm": 0.23, "shift_against_N_pm_per_percent_of_strain": 1.02}, "Hf": {"coordination": 4.3, "bond_A": 2.096, "bader_charge_e": 2.34, "born_charge_11_33_e": [3.47, 4.89], "shift_against_N_pm_per_MV_per_cm": 0.77, "shift_against_N_pm_per_percent_of_strain": 1.96}, "N": {"coordination": 3.9, "bond_A": 1.908, "bader_charge_e": -2.44, "born_charge_11_33_e": [-2.66, -2.83]}, "C": {"coordination": 4.1, "bond_A": 1.98, "bader_charge_e": -2.94, "born_charge_11_33_e": [-2.5, -3.39], "shift_against_N_pm_per_MV_per_cm": -0.26, "shift_against_N_pm_per_percent_of_strain": -0.32}}, "largest_shear_stress_that_the_held_shape_leaves_GPa": 0.2, "vacancies'_and_guest_anions'_sites": [{"what": "C", "bonded_sites": ["Al", "Al", "Al", "Al"], "nearest_dopant_A": 3.1}, {"what": "C", "bonded_sites": ["Al", "Al", "Al", "Hf"], "nearest_dopant_A": 1.9}, {"what": "C", "bonded_sites": ["Al", "Al", "Al", "Al"], "nearest_dopant_A": 3.1}, {"what": "C", "bonded_sites": ["Al", "Al", "Al", "Al"], "nearest_dopant_A": 3.1}], "effective_polar_frequency_11_33_per_cm": [657, 494], "ions'_part_of_the_permittivity_33": {"linear": 8.16, "between fields of ±1 MV/cm": 8.14}, "with_the_ions_clamped": {"e33_C_per_m2": -0.38, "C33_GPa": 444}, "ions'_part_of_e33_C_per_m2": {"linear": 2.55, "between strains of ±0.5%": 2.55}}}}, "changes": {"from": "AlN, stress-free", "the wurtzite phase's static permittivity along c": {"r²SCAN+rVV10": 4.03, "r²SCAN": 4.14, "PBEsol": 4.44, "LDA": 4.32, "HSE06": 3.92, "methods_agree_on_the_sign": "yes"}, "the wurtzite phase's e33, in C/m²": {"r²SCAN+rVV10": 0.66, "r²SCAN": 0.68, "PBEsol": 0.67, "LDA": 0.66, "HSE06": 0.61, "methods_agree_on_the_sign": "yes"}, "the wurtzite phase's d33 with its plane clamped, in pm/V": {"r²SCAN+rVV10": 2.44, "r²SCAN": 2.51, "PBEsol": 2.73, "LDA": 2.57, "HSE06": 2.29, "methods_agree_on_the_sign": "yes"}, "the wurtzite phase's thickness coupling kt², in %": {"r²SCAN+rVV10": 3.8, "r²SCAN": 3.9, "PBEsol": 3.8, "LDA": 3.7, "HSE06": 3.3, "methods_agree_on_the_sign": "yes"}, "the wurtzite phase's C33, in GPa": {"r²SCAN+rVV10": -44, "r²SCAN": -45, "PBEsol": -41, "LDA": -42, "HSE06": -42, "methods_agree_on_the_sign": "yes"}}, "r²SCAN+rVV10_structure_of_the_wurtzite_phase": {"cell_A": [[9.521, 0.0, 0.0], [0.0, 10.993, 0.0], [0.0, 0.0, 9.888]], "fractional_positions": {"Al": "0.0007 0.0022 0.0009; 0.1657 0.2508 0.0004; 0.0010 0.1651 0.2523; 0.1561 0.4145 0.2466; 0.9923 0.0011 0.5053; 0.1593 0.2501 0.5053; 0.9991 0.1673 0.7529; 0.1628 0.4183 0.7546; 0.9985 0.5007 0.0008; 0.1654 0.7507 0.0000; 0.0046 0.6647 0.2528; 0.1550 0.9149 0.2472; 0.9940 0.4981 0.5048; 0.1584 0.7530 0.5061; 0.9996 0.6667 0.7523; 0.1648 0.9178 0.7537; 0.3317 0.0008 0.0130; 0.4991 0.2471 0.0013; 0.3301 0.1754 0.2486; 0.5060 0.4073 0.2600; 0.5054 0.2408 0.5026; 0.3296 0.1595 0.7542; 0.3340 0.5017 0.0111; 0.4931 0.7551 0.9962; 0.3279 0.6816 0.2487; 0.5072 0.9206 0.2493; 0.5103 0.7513 0.5050; 0.3294 0.6720 0.7520; 0.4996 0.9175 0.7515; 0.6678 0.9984 0.0003; 0.8349 0.2471 0.0035; 0.6681 0.1634 0.2499; 0.8369 0.4088 0.2526; 0.6755 0.9984 0.5050; 0.8318 0.2491 0.5013; 0.6706 0.1604 0.7553; 0.8393 0.4151 0.7544; 0.6673 0.4896 0.9976; 0.8426 0.7544 0.0002; 0.8373 0.9209 0.2529; 0.6805 0.5046 0.5019; 0.8357 0.7508 0.5014; 0.6727 0.6717 0.7651; 0.8359 0.9163 0.7533", "Hf": "0.3310 0.9966 0.4694; 0.4996 0.4167 0.7233; 0.3252 0.5072 0.4637; 0.6666 0.6637 0.2194", "N": "0.9967 0.0033 0.1920; 0.1613 0.2513 0.1917; 0.9978 0.1642 0.4461; 0.1441 0.4076 0.4409; 0.9996 0.0021 0.6964; 0.1667 0.2507 0.6974; 0.0005 0.1671 0.9436; 0.1670 0.4181 0.9465; 0.9933 0.5008 0.1924; 0.1604 0.7515 0.1910; 0.0007 0.6625 0.4462; 0.1424 0.9108 0.4420; 0.9998 0.5000 0.6962; 0.1631 0.7532 0.6963; 0.0029 0.6663 0.9428; 0.1665 0.9179 0.9456; 0.5024 0.2464 0.1940; 0.3294 0.1814 0.4442; 0.3307 0.9963 0.6894; 0.5004 0.2299 0.6954; 0.3311 0.1655 0.9459; 0.4965 0.4125 0.9402; 0.4879 0.7614 0.1891; 0.3336 0.6959 0.4436; 0.5217 0.9116 0.4438; 0.3162 0.5100 0.6866; 0.5025 0.7491 0.6974; 0.3297 0.6674 0.9434; 0.4971 0.9217 0.9430; 0.6723 0.9987 0.1918; 0.8354 0.2453 0.1958; 0.6700 0.1605 0.4433; 0.8361 0.4140 0.4443; 0.6698 0.9969 0.6965; 0.8319 0.2495 0.6943; 0.6680 0.1654 0.9462; 0.8366 0.4109 0.9442; 0.6704 0.4784 0.1919; 0.8507 0.7586 0.1949; 0.6724 0.6676 0.4397; 0.8348 0.9157 0.4451; 0.6853 0.5096 0.6963; 0.8361 0.7522 0.6945; 0.8366 0.9193 0.9436", "C": "0.3302 0.0016 0.2170; 0.5129 0.4123 0.4691; 0.3343 0.5037 0.2178; 0.6682 0.6658 0.9666"}}, "run_times": ["one phase's search with PET-MAD, and its r²SCAN+rVV10 relaxations in our DFT code, 2 runs (96 atoms): 720 to 1,929 s each on 8 vCPUs (Intel Xeon).", "r²SCAN+rVV10 relaxations and responses to fields and strains, for 1 phase, in our DFT code (96 atoms): 771 s on 16 vCPUs (Intel Xeon).", "the phases relaxed again in r²SCAN, in our DFT code, with steps from PET-MAD (96 atoms): 54 s on 8 vCPUs (Intel Xeon).", "r²SCAN relaxations and responses to fields and strains, for 1 phase, in our DFT code (96 atoms): 726 s on 16 vCPUs (Intel Xeon).", "the phases relaxed again in PBEsol, in our DFT code, with steps from PET-MAD (96 atoms): 61 s on 8 vCPUs (Intel Xeon).", "PBEsol relaxations and responses to fields and strains, for 1 phase, in our DFT code (96 atoms): 401 s on 16 vCPUs (Intel Xeon).", "the phases relaxed again in LDA, in our DFT code, with steps from PET-MAD (96 atoms): 72 s on 8 vCPUs (Intel Xeon).", "LDA relaxations and responses to fields and strains, for 1 phase, in our DFT code (96 atoms): 334 s on 16 vCPUs (Intel Xeon).", "HSE06 relaxations and responses to fields and strains, for 1 phase, in our DFT code (96 atoms): 6,488 s on 16 vCPUs (Intel Xeon)."]}